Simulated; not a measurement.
{"formula": "CaMoN3", "space_group": "C2/m", "property": "phonon spectrum", "method": {"name": "harmonic phonons by finite displacements in r²SCAN", "program": "The DFT code for the forces and phonopy 4.13 for the interpolation, with our own scripts for the force constants and sums", "known_error": "In our tests of r²SCAN on insulators without moments, the highest optical frequency at Γ, without any longitudinal shift, was typically 1.3% from the measured one (91 crystals) and the entropy at 298 K 1.2% (62), with nine in ten within about 6 and 4%, but one soft polar mode was 30% too low."}, "notes": ["The force constants are from frozen waves at 6 distinct wavevectors, on a superlattice that is at least 7 Å across.", "The LO–TO splitting is from Born charges and ε∞ found by perturbation theory with r²SCAN.", "On a superlattice under 10 Å across the displacements may be off by 5% or more, since it has few of the long waves on which they rest.", "The sums over the modes are given whether or not the crystal survives to each temperature, and leave out anharmonicity and thermal expansion.", "An instability between the calculated wavevectors could be missed, as could a weak one to a uniform strain.", "The Debye temperature is that of a Debye spectrum with the same mean frequency, and can lie far from the usual one, which rests on the sound waves.", "The dispersion's lines are in the reciprocal axes of the conventional cell, and run from Γ up to the wave that doubles the primitive cell. A point with * is interpolated, which is least sure for the lowest branches, and can make a real mode imaginary. At ζ = 0 the longitudinal modes have their shift for that direction. On a superlattice under 10 Å across, a low mode with * can be off by half or more, as one was in our test of HfVGe.", "Wavevectors q are in the reciprocal axes of the conventional cell.", "The remaining notes are on the crystal's structure and ground state.", "The gap in r²SCAN is typically 20 to 30% too narrow, by our tests."], "caution": "The crystal's structure or ground state is in some doubt; see the notes after the results.", "values": {"has_imaginary_modes": false, "highest_frequency_cm-1": 991, "optical_frequencies_at_gamma_cm-1": [96, 156, 159, 167, 184, 190, 206, 223, 224, 262, 266, 330, 334, 360, 368, 425, 435, 467, 518, 548, 554, 633, 672, 726, 885, 931, 991], "frequencies_at_zone_boundary_cm-1": {"q = (1, 0, 1/2)": [26, 88, 93, 96, 140, 147, 155, 180, 198, 211, 234, 246, 250, 266, 303, 335, 369, 369, 421, 423, 452, 549, 575, 600, 653, 653, 726, 915, 937, 985], "q = (1, 0, 0)": [48, 74, 92, 120, 129, 156, 157, 162, 171, 183, 257, 259, 261, 292, 296, 354, 362, 371, 417, 444, 452, 549, 574, 610, 641, 689, 726, 895, 936, 981], "q = (0, 0, 1/2)": [78, 86, 93, 119, 134, 147, 156, 168, 182, 228, 229, 230, 245, 257, 307, 365, 368, 376, 423, 428, 466, 515, 548, 553, 635, 677, 726, 947, 973, 986], "q = (1/2, 1/2, 1/2)": [107, 119, 132, 160, 167, 177, 196, 207, 219, 244, 250, 262, 272, 285, 291, 346, 370, 377, 404, 448, 459, 528, 548, 565, 600, 743, 752, 907, 918, 963], "q = (1/2, 1/2, 0)": [118, 145, 145, 154, 173, 183, 201, 215, 216, 234, 254, 266, 268, 279, 297, 329, 385, 410, 410, 424, 455, 529, 547, 565, 601, 749, 756, 901, 914, 965]}, "dispersion_cm-1": {"(ζ, 0, 0)": {"ζ = 0": [0, 0, 0, 96, 156, 159, 184, 184, 190, 206, 224, 225, 263, 266, 334, 336, 360, 368, 425, 456, 467, 548, 554, 633, 638, 687, 726, 885, 931, 991], "ζ = 1/2*": [50, 50, 73, 80, 150, 159, 167, 170, 183, 194, 243, 245, 262, 271, 318, 349, 361, 370, 420, 451, 460, 549, 561, 623, 640, 688, 726, 890, 933, 986], "ζ = 1": [48, 74, 92, 120, 129, 156, 157, 162, 171, 183, 257, 259, 261, 292, 296, 354, 362, 371, 417, 444, 452, 549, 574, 610, 641, 689, 726, 895, 936, 981]}, "(0, ζ, 0)": {"ζ = 0": [0, 0, 0, 96, 156, 161, 167, 184, 190, 206, 223, 262, 266, 281, 330, 334, 368, 372, 425, 435, 467, 518, 554, 633, 672, 726, 744, 885, 931, 991], "ζ = 1/2*": [125, 131, 141, 160, 177, 184, 197, 209, 231, 232, 255, 256, 278, 278, 297, 320, 388, 405, 414, 428, 459, 532, 539, 566, 601, 749, 756, 901, 914, 965], "ζ = 1": [48, 74, 92, 120, 129, 156, 157, 162, 171, 183, 257, 259, 261, 292, 296, 354, 362, 371, 417, 444, 452, 549, 574, 610, 641, 689, 726, 895, 936, 981]}, "(0, 0, ζ)": {"ζ = 0": [0, 0, 0, 96, 156, 159, 171, 184, 190, 206, 224, 239, 266, 288, 334, 335, 360, 368, 425, 435, 467, 523, 548, 554, 633, 679, 726, 931, 979, 991], "ζ = 1/4*": [47, 50, 88, 99, 140, 157, 163, 167, 197, 207, 228, 240, 253, 278, 311, 362, 364, 368, 425, 431, 466, 519, 548, 554, 634, 678, 726, 938, 979, 987], "ζ = 1/2": [78, 86, 93, 119, 134, 147, 156, 168, 182, 228, 229, 230, 245, 257, 307, 365, 368, 376, 423, 428, 466, 515, 548, 553, 635, 677, 726, 947, 973, 986]}}, "density_of_states": {"bin_width_cm-1": 50, "percent_of_modes": [0, 4, 9, 13, 11, 11, 4, 7, 7, 4, 4, 4, 5, 1, 3, 2, 0, 1, 6, 4]}, "mean_frequency_cm-1": 396, "mean_frequency_by_element_cm-1": {"Ca": 200, "Mo": 251, "N": 509}, "debye_temperature_of_the_mean_frequency_K": 759, "widest_gap_cm-1": 126, "branch_groups": [{"branches": 21, "range_cm-1": [0, 473], "kinetic_energy_percent": {"N": 46, "Ca": 28, "Mo": 25}}, {"branches": 6, "range_cm-1": [491, 759], "kinetic_energy_percent": {"N": 92}}, {"branches": 3, "range_cm-1": [885, 991], "kinetic_energy_percent": {"N": 93}}], "zero_point_energy_meV_per_atom": 73.6, "vibrational_free_energy_meV_per_atom": {"50 K": 73, "100 K": 72, "200 K": 64, "298 K": 48, "600 K": -33, "1000 K": -196}, "vibrational_entropy_J_per_K_mol_atoms": {"50 K": 0.9, "100 K": 4.2, "200 K": 11.8, "298 K": 18.3, "600 K": 32.8, "1000 K": 44.8}, "isochoric_heat_capacity_J_per_K_mol_atoms": {"50 K": 2.4, "100 K": 7.5, "200 K": 14.5, "298 K": 18.3, "600 K": 22.7, "1000 K": 24.0}, "isochoric_specific_heat_at_298_K_J_per_g_K": 0.513, "mean_on_site_force_constant_N_per_m": {"Ca": 105, "Mo": 561, "N": 264}, "rms_displacement_along_one_axis_at_298_K_Å": {"Ca": 0.085, "Mo": 0.065, "N": 0.085}, "rms_displacement_along_one_axis_at_0_K_Å": {"Ca": 0.049, "Mo": 0.033, "N": 0.057}, "rms_displacement_by_axis_at_298_K_Å": {"Ca": {"a": 0.091, "b": 0.08, "c": 0.08}, "Mo": {"a": 0.064, "b": 0.072, "c": 0.061}, "N": {"a": 0.087, "b": 0.087, "c": 0.081}}}, "structure": {"cell": {"a": 12.263, "b": 3.693, "c": 6.378, "beta": 104.81}, "sites": [["Ca", "4i", 0.1234, 0, 0.3312], ["Mo", "4i", 0.3492, 0, 0.1418], ["N", "4i", 0.1783, 0, 0.9859], ["N", "4i", 0.3437, 0, 0.415], ["N", "4i", 0.4973, 0, 0.8916]], "relaxed_in": "r²SCAN", "starting_structure": "a calculated one from the Materials Project"}, "ground_state": {"method": "r²SCAN", "program": "dft", "energy_above_hull_meV_per_atom": 115, "magnetic_order": "none"}, "notes_on_the_results": {"notes": ["The optical frequencies at Γ are without the shift of the longitudinal modes, which takes none above the highest.", "The zone's boundary is listed only where a wave doubles the cell. The softest mode there has 75% of its kinetic energy on Mo and 16% on N, and moves the atoms mostly along b. Mo moves furthest.", "The remaining notes are on the crystal's structure and ground state.", "Learned potentials relaxed some other structures of this formula and put them higher, and DFT didn't calculate them, so one may still be lower."]}, "run_times": {"this_property": ["r²SCAN single point, 21 runs (10 atoms, 168 k-points): 18 to 26 s each on 4 vCPUs (AMD EPYC), summing to 7.9 min.", "r²SCAN single point, 62 runs (20 atoms, 84 k-points): 9 to 17 s each on 16 vCPUs (AMD EPYC), summing to 12 min.", "r²SCAN DFPT permittivity and Born charges with their ground state (10 atoms, 160 k-points, further k-points of its own for the field's response): 19 s on 16 vCPUs (AMD EPYC).", "phonopy, phonon spectrum and thermal properties from given force constants (10 atoms): 5 s on 4 vCPUs (AMD EPYC).", "phonopy, phonon density of states from given force constants (10 atoms): 3 s on 4 vCPUs (AMD EPYC).", "phonopy, phonon dispersion from given force constants (10 atoms): 3 s on 4 vCPUs (AMD EPYC).", "Together these used 3.9 vCPU-hours."]}}